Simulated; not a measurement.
{"formula": "Bi3SbO7", "space_group": "P-1", "property": "vacancy", "of": {"defect": "O vacancy", "site": ["O", "2i", 0.2741, 0.0499, 0.9424], "charge": 0}, "method": {"name": "r²SCAN supercell, relaxed in a fixed cell", "program": "dft", "known_error": "In 25 pure metals the vacancy's energy was 0.3 eV from the measured one on average and up to 1.1 eV off, and O's in twelve oxides 0.8 eV and up to 1.9; no alloy or metallic compound was checked, and of magnetic compounds only two oxides, whose O vacancies were 0.3 and 0.9 eV too high."}, "notes": ["It is in a supercell of 66 atoms that repeats every 10.0 Å.", "In the compound the chemical potential of O is at most its element's, and wherever it is lower, the vacancy costs less by as much.", "Only the neutral defect was calculated, though in a crystal with a gap a charged one may cost less.", "An element's sites are numbered in the order in which the structure lists them.", "The values leave out spin–orbit coupling.", "The remaining notes are on the crystal's structure and ground state.", "With spin–orbit coupling a gap in r²SCAN is usually too narrow, so it needn't be nearer the real one than the gap without."], "structure": {"cell": {"a": 6.643, "b": 7.032, "c": 7.62, "alpha": 73.5, "beta": 89.24, "gamma": 75.84}, "sites": [["Bi", "2i", 0.2611, 0.543, 0.3678], ["Bi", "2i", 0.2647, 0.4962, 0.8777], ["Bi", "2i", 0.4883, 0.009, 0.2557], ["Sb", "1a", 0, 0, 0], ["Sb", "1b", 0, 0, 0.5], ["O", "2i", 0.0942, 0.9279, 0.2687], ["O", "2i", 0.1118, 0.7026, 0.6189], ["O", "2i", 0.1141, 0.7017, 0.0355], ["O", "2i", 0.2738, 0.0576, 0.524], ["O", "2i", 0.2741, 0.0499, 0.9424], ["O", "2i", 0.4703, 0.3775, 0.1839], ["O", "2i", 0.4722, 0.3381, 0.6371]], "relaxed_in": "r²SCAN", "starting_structure": "a measured one from the Crystallography Open Database"}, "values": {"formation_energy_with_its_atom_put_in_its_element_eV": 2.97, "the_same_with_no_atom_moved_eV": 3.71, "element_as": "O₂ molecules", "change_of_net_moment_muB": 0.0}, "ground_state": {"method": "r²SCAN", "program": "dft", "energy_above_hull_meV_per_atom": 0, "magnetic_order": "none"}, "notes_on_the_results": {"notes": ["Of the sites that DFT relaxed, the cheapest is O5.", "Relaxing moves the nearest atoms: 1 Sb by 0.12 Å inwards; 1 Bi by 0.14 Å outwards.", "The crystal's gap in r²SCAN is 2.84 eV, and the vacancy leaves 2.0 electrons in it, about 0.5 eV above the valence band.", "A learned potential (PET-OMat) gave DFT its first guesses. It also pushed the atoms around this vacancy to look for other minima, and the lowest that it reached in that way led DFT to the same energy as another starting structure. Also relaxed: O4, 0.20 eV higher (its largest move is O's 0.37 Å, its shortest new contact is Bi–O at 2.28 Å and its highest filled level lies about 0.5 eV above the valence band); O2, 0.28 eV higher (its largest move is O's 0.33 Å, its shortest new contact is Bi–O at 2.78 Å and its highest filled level lies about 0.5 eV above the valence band); O3, 0.47 eV higher (its largest move is Bi's 0.35 Å, its shortest new contact is Bi–Sb at 3.35 Å and its highest filled level lies about 0.5 eV above the valence band); O7, 0.48 eV higher; O6, 0.50 eV higher; O1, 1.01 eV higher.", "The remaining notes are on the crystal's structure and ground state.", "Without spin–orbit coupling, a wide gap in r²SCAN of an oxide of Bi is typically within about 10% of the measured edge of absorption."]}, "run_times": {"this_property": ["The learned potential PET-OMat, relaxations of a supercell with a vacancy (65 atoms, 7 defect positions): 3.1 min on 16 vCPUs (AMD EPYC).", "r²SCAN relaxation in a fixed cell, 16 runs (8 k-points): from 29 s (66 atoms, 6 steps) to 55 s (65 atoms, 10 steps) on 16 vCPUs (AMD EPYC), summing to 12 min.", "r²SCAN single point, 39 runs: from 12 s (22 atoms, 54 k-points) to 44 s (65 atoms, 8 k-points, spin-polarised) on 16 vCPUs (AMD EPYC), summing to 21 min.", "r²SCAN single point (22 atoms, 24 k-points): 14 s on 4 vCPUs (AMD EPYC).", "Together these used 9.6 vCPU-hours.", "Its runs, timed or not, include those on the perfect crystal, but not any shared ones behind its element's energy."]}}